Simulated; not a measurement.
{"formula": "YbCo2Ge2", "space_group": "I4/mmm", "property": "orbital make-up of the electronic states", "method": {"name": "r²SCAN, with Löwdin's projections of the states", "program": "our DFT code", "known_error": "In our tests on 61 crystals, our DFT code and VASP agreed within 0.05 eV on a centre and 1 point on a share nine times in ten, but another choice of orbitals often changes a share by 10 to 60% of itself, and typically moves a centre by 0.1 eV, or by 0.3 for an early metal's d and 0.7 for a metal's p."}, "notes": ["Our DFT code projects the states on free atoms' orbitals, made orthogonal by Löwdin's method, and our own script averages over energy, so counts and shares are approximate.", "A shell's centre is the mean energy of the middle 80% of its filled states, over all its element's atoms, and its marks are the means around their 10% and 90% points. Its count includes its share of the bonds, so a formally empty shell has one too.", "Energies are from the Fermi level, and states are counted down to −12 eV, or −17 for Yb 5d, Ge 4s and Ge 4p. A shell may have gaps between its marks, so its centre is a mean and needn't be a level. Weight in a distant band can pull a mark far out, and the centre too.", "Densities of states are of both spins, and are converged to about 5%, except beside narrow peaks and in dips. Those at the Fermi level are averaged over about 0.1 eV, so beside a steep edge they take in its tail.", "The rest of the states lies in shells that aren't named, such as most elements' outer s, or in no orbital, as between the atoms. Most metals' empty p shells aren't projected on, so their neighbours' counts and shares take in part of that weight.", "The d shell of Yb is wide enough to take in part of the neighbours' states, so its weight in the filled states and at the Fermi level can be too high.", "These states are calculated without spin–orbit coupling, which would split Yb 4f.", "The remaining notes are on the crystal's structure and ground state.", "r²SCAN binds trivalent Yb too weakly, by about 0.6 eV for each Yb atom beyond its usual error, and divalent YbCl₂ by 0.4, in our tests against measurement. It also puts Yb's filled 4f levels too high, which narrows the gap of a compound of divalent Yb or closes it."], "caution": "The crystal's structure or ground state is in some doubt; see the notes after the results.", "values": {"filled_shells": {"Yb 5d": {"electrons_per_atom": 2.0, "centre_eV": -4.32, "lower_mark_eV": -10.1, "upper_mark_eV": -0.7}, "Yb 4f": {"electrons_per_atom": 13.7, "centre_eV": -0.38, "lower_mark_eV": -0.5, "upper_mark_eV": -0.2}, "Co 3d": {"electrons_per_atom": 8.0, "centre_eV": -1.88, "lower_mark_eV": -3.6, "upper_mark_eV": -0.8}, "Ge 4s": {"electrons_per_atom": 1.3, "centre_eV": -9.43, "lower_mark_eV": -11.0, "upper_mark_eV": -5.5}, "Ge 4p": {"electrons_per_atom": 3.0, "centre_eV": -3.6, "lower_mark_eV": -6.1, "upper_mark_eV": -1.6}}, "states_at_the_fermi_level_per_eV_per_atom": 0.62, "mean_states_per_eV_per_atom_in_ranges_from_the_fermi_level": {"−1.5 to 0 eV": 2.84, "−0.3 to 0 eV": 2.28, "0 to 0.3 eV": 0.56, "0 to 1.5 eV": 0.61}, "shares_at_the_fermi_level_percent": {"Yb 4f": 42, "Co 3d": 32, "Ge 4p": 10, "Yb 5d": 10, "Ge 4s": 1, "the rest": 4}, "states_at_the_fermi_level_per_eV_per_atom_of_its_element": {"Yb 5d": 0.31, "Yb 4f": 1.32, "Co 3d": 0.5, "Ge 4s": 0.02, "Ge 4p": 0.16}}, "structure": {"cell": {"a": 3.917, "c": 10.126}, "sites": [["Yb", "2a", 0, 0, 0], ["Co", "4d", 0, 0.5, 0.25], ["Ge", "4e", 0, 0, 0.371]], "relaxed_in": "r²SCAN", "starting_structure": "a calculated one from the Materials Project"}, "ground_state": {"method": "r²SCAN", "program": "our DFT code", "energy_above_hull_meV_per_atom": 0, "magnetic_order": "ferrimagnetic", "kind_of_order_is_decided_in_this_method": false}, "notes_on_the_results": {"notes": ["Within 1.5 eV of the Fermi level the density of states, per eV and atom and averaged over about 0.1 eV, is highest (9.93) at −0.40 eV. It stays above half of that from −0.53 to −0.28 eV. Within 1.5 eV of the Fermi level it is lowest (0.30) at the upper end of that range.", "The remaining notes are on the crystal's structure and ground state.", "The magnetic order is undecided, since the lowest states are too close to rank with confidence. DFT often gives a metal weak moments that the real one lacks, so this one's may not be real.", "Spin–orbit coupling takes the ground state's density of states at the Fermi level from 0.62 to 1.32 per eV per atom. So large a change may come from a sharp peak, and is then unreliable."]}, "run_times": {"this_property": ["Our DFT code, r²SCAN single point with density of states (10 atoms, 324 k-points, 2,023-point k-mesh for the density of states, spin-polarised): 82 s on 16 vCPUs (AMD EPYC)."]}}